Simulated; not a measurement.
{"formula": "Ca3C3Cl2", "space_group": "Cmcm", "property": "relaxed structure and formation energy", "method": {"name": "r²SCAN", "program": "dft", "known_error": "On compounds other than oxides and halides in our tests, it missed measured formation enthalpies by 0.06 eV per atom and volumes by 1.6% on average. Its competing phases and elements may have used any of our builds. Put on one zero, their energies agreed within 0.13 meV per atom in nine of ten, but about one magnetic run in fifty ended in another state."}, "notes": ["The hull is built from a list of measured and predicted phases of these elements, in the same method. Most of those were relaxed by a learned potential and then loosely by DFT, which in a few left the potential's cell as it was.", "A label such as Ca1 counts that element's sites, in the structure's order.", "The formation energy is relative to fcc Ca, graphite and Cl₂ molecules.", "Our list of phases has no other structure of this formula, so none was compared.", "The gap in r²SCAN is typically 20 to 30% too narrow, by our tests."], "caution": "Some of these results are doubtful; see the notes after them.", "structure": {"cell": {"a": 3.835, "b": 13.404, "c": 11.508}, "sites": [["Ca", "4c", 0, 0.1215, 0.25], ["Ca", "8f", 0, 0.3438, 0.0611], ["C", "4c", 0, 0.7428, 0.25], ["C", "8f", 0, 0.2671, 0.6353], ["Cl", "4a", 0, 0, 0], ["Cl", "4c", 0, 0.4709, 0.25]], "relaxed_in": "r²SCAN", "before_relaxation": {"source": "a calculated one from the Materials Project", "space_group": "Cmcm", "cell": {"a": 3.841, "b": 13.42, "c": 11.523}, "sites": [["Ca", "4c", 0, 0.121, 0.25], ["Ca", "8f", 0, 0.344, 0.0611], ["C", "4c", 0, 0.7427, 0.25], ["C", "8f", 0, 0.2673, 0.6354], ["Cl", "4a", 0, 0, 0], ["Cl", "4c", 0, 0.4707, 0.25]]}}, "values": {"formation_energy_eV_per_atom": -1.251, "energy_above_hull_meV_per_atom": 0, "cohesive_energy_eV_per_atom": 5.21, "band_gap_eV": 1.54, "gap_is_direct": false, "least_direct_gap_eV": 1.62, "density_g_per_cm3": 2.55, "volume_Å3_per_atom": 18.49, "magnetic_order": "none", "dimensions_of_bonding": 3, "is_polar": false, "nearest_neighbours_Å": {"C–C": 1.33, "Ca–C": 2.48, "Ca–Cl": 2.76}, "neighbours": {"Ca1": "6 C (2 at 2.51 and 4 at 2.77 Å) and 4 Cl (2 at 2.78 and 2 at 3.31 Å)", "Ca2": "3 C (1 at 2.48 and 2 at 2.57 Å) and 3 Cl (1 at 2.76 and 2 at 2.92 Å) [CaC₃Cl₃ octahedron, angles 75 to 96°; 2 more C at 3.20 Å]", "C1": "2 C at 1.33 Å (169° apart) and 2 Ca at 2.51 Å", "C2": "1 C at 1.33 Å and 5 Ca (1 at 2.48, 2 at 2.57 and 2 at 2.77 Å)", "Cl1": "6 Ca (4 at 2.92 and 2 at 3.31 Å)", "Cl2": "4 Ca (2 at 2.76 and 2 at 2.78 Å)"}, "shortest_distances_of_other_pairs_Å": {"Ca–Ca": 3.46}, "lowest_mixture_of_other_formulas": [{"formula": "Ca2C3", "space_group": "C2/m", "share_of_atoms": 0.625, "formation_energy_eV_per_atom": -0.28, "structure_is_from": "our own calculations"}, {"formula": "CaCl2", "space_group": "Pbcn", "share_of_atoms": 0.375, "formation_energy_eV_per_atom": -2.74, "structure_is_from": "the Materials Project"}], "energy_above_that_mixture_meV_per_atom": -48}, "notes_on_the_results": {"notes": ["A learned potential took the relaxation's first steps, and DFT finished it. Its relaxation looked for no distortion of lower symmetry, except any that an order of spins or orbitals brings. A separate calculation of its harmonic phonons, in the same method, gave an imaginary mode. That may mean that the crystal would distort at 0 K. These values are for the structure as given.", "Through its 6 C and 4 Cl, Ca1 shares faces with 2 Ca, edges with 10 Ca, and corners with 6 Ca. Through its 3 C and 3 Cl, Ca2 shares edges with 10 Ca, and corners with 5 Ca (Ca–Cl/C–Ca 104 to 180°).", "The relaxed crystal is itself among the listed phases, one from the Materials Project, and the Materials Project or the COD lists a sample in its space group.", "No moments survive from a start with parallel spins.", "The band gap is indirect, from Γ to the zone-boundary point k = (0, 1, 0). The least direct gap lies at the zone-boundary point k = (0, 1, 0). Here k is in the reciprocal axes of the conventional cell."]}, "run_times": {"relaxation_and_ground_state": ["r²SCAN single point, 2 runs (16 atoms): 13 s (40 k-points, spin-polarised) and 25 s (180 k-points) on 4 vCPUs (AMD EPYC).", "r²SCAN relaxation (16 atoms, 40 k-points, 5 steps): 16 s on 4 vCPUs (AMD EPYC).", "r²SCAN single point with band energies (16 atoms, 40 k-points, bands at 66 k-points): 8 s on 16 vCPUs (AMD EPYC).", "r²SCAN single point with band energies, 2 runs (16 atoms, 40 k-points): 11 s (bands at 8 k-points) and 14 s (bands at 25 k-points) on 4 vCPUs (AMD EPYC).", "Together these used 7.4 vCPU-minutes."]}}